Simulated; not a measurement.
{"material": "amorphous Zr₉₃Y₇ oxide", "nominal_atomic_percent": {"O": 66.27, "Y": 2.36, "Zr": 31.37}, "how_its_cells_were_made": "The learned potential PET-MAD-S 1.6 cooled 6 melts of about 100 atoms (starting temperature 3600 to 4100 K) at 80 to 90 K/ps, with its pressure corrected to DFT's, to 45% of their starting temperature, and then to 300 K in a few ps. VASP, in r²SCAN+rVV10 without spin, then relaxed each glass's atoms and volume at 0 K. Springs kept the hot anions from pairing. So fast a quench leaves more disorder than a real glass has, and the composition may really crystallise or unmix.", "cell": "Number 2 of 6. One cell's values scatter about the glass's.", "atoms_in_the_cell": {"O": 65, "Y": 2, "Zr": 31}, "structure": {"method": "A learned potential's quench, last relaxed in r²SCAN+rVV10 by our DFT code.", "cubic_cell_side_angstrom": 10.511, "positions_angstrom": {"O": [[4.65, 8.69, 6.75], [8.04, 7.15, 2.16], [3.39, 2.43, 7.18], [6.46, 9.09, 0.29], [4.84, 3.7, 3.44], [9.58, 9.08, 10.38], [8.69, 9.1, 7.38], [8.23, 4.35, 2.65], [1.21, 3.02, 0.87], [1.79, 1.54, 5.36], [8.73, 8.4, 4.58], [8.29, 10.1, 2.28], [4.11, 8.21, 0.72], [0.07, 5.13, 1.57], [0.76, 8.85, 2.96], [3.97, 0.23, 5.23], [2.96, 4.39, 5.28], [6.51, 2.66, 1.48], [6.95, 4.7, 4.93], [3.9, 5.64, 0.4], [5.35, 5.01, 7.02], [6.43, 0.98, 3.52], [9.78, 5.89, 4.23], [3.0, 6.02, 7.76], [0.36, 10.35, 8.44], [2.76, 8.75, 8.65], [0.67, 4.49, 9.1], [5.56, 3.84, 9.8], [0.61, 3.54, 3.78], [1.18, 7.2, 5.38], [3.25, 1.29, 3.04], [5.5, 2.56, 5.53], [8.87, 1.75, 8.63], [6.63, 5.66, 0.53], [3.7, 2.95, 0.88], [5.43, 6.09, 2.9], [0.37, 4.65, 6.38], [8.16, 4.25, 8.21], [8.91, 1.91, 3.43], [7.36, 0.86, 10.42], [1.69, 9.7, 0.66], [6.24, 7.19, 5.2], [6.54, 9.82, 8.34], [3.1, 4.04, 9.15], [10.04, 1.19, 0.5], [9.21, 6.48, 9.67], [8.41, 6.66, 6.65], [3.72, 7.06, 5.03], [0.84, 0.95, 2.61], [0.48, 7.47, 7.75], [6.15, 2.22, 8.18], [10.01, 0.05, 5.16], [4.04, 0.37, 8.31], [0.8, 2.34, 7.51], [1.68, 9.53, 6.13], [9.06, 3.59, 0.2], [5.93, 8.99, 2.86], [4.5, 0.54, 0.32], [2.29, 6.04, 2.58], [7.99, 2.29, 5.69], [3.26, 9.07, 3.34], [1.47, 7.0, 0.17], [2.14, 1.52, 9.55], [6.68, 9.71, 5.56], [5.64, 7.35, 8.76]], "Y": [[10.22, 2.41, 5.46], [5.54, 0.63, 6.75]], "Zr": [[2.71, 7.73, 6.76], [9.66, 5.68, 7.91], [10.17, 8.57, 6.01], [10.17, 9.99, 1.62], [1.87, 4.98, 0.4], [0.87, 8.54, 9.45], [8.75, 5.69, 0.91], [7.08, 2.93, 3.7], [10.03, 3.05, 2.13], [3.67, 2.36, 4.72], [6.01, 7.49, 1.41], [4.9, 5.44, 4.83], [2.07, 0.65, 7.47], [2.42, 1.29, 1.18], [4.75, 9.27, 9.46], [4.88, 8.83, 4.6], [1.17, 5.49, 4.25], [8.57, 10.31, 9.06], [2.39, 7.96, 1.84], [4.16, 2.27, 9.31], [1.88, 10.38, 4.11], [7.98, 6.45, 4.1], [2.13, 4.1, 7.32], [8.13, 10.41, 4.26], [4.7, 5.57, 8.95], [7.41, 2.79, 9.9], [5.15, 4.32, 1.45], [6.29, 0.29, 1.55], [0.15, 2.41, 9.48], [6.87, 3.63, 6.8], [6.83, 8.08, 7.06]]}}, "density": {"method": "The volume that VASP's r²SCAN+rVV10 gave after the learned potential's quench.", "known_error": "It was 4% from the measured density (root mean square) in 45 oxide glasses and dense films.", "g_per_cm3": 5.79}, "thermal_conductivity": {"method": "Calculated by the harmonic theory of Allen and Feldman, in r²SCAN+rVV10 without spin, by our plane-wave PAW DFT code. That relaxed the cell's atoms again at its volume, to 0.003 eV/Å, and found its force constants by perturbation theory, at 500 eV and Γ. They were interpolated to 4×4×4 wavevectors, with the long-ranged forces of the Born charges. A mode's diffusivity sums its couplings to the others by the heat flux, and we gave that sum's delta function a Gaussian's standard deviation of 1.2 meV, which is four spacings of the lower half of the modes. The modes have Bose–Einstein statistics, and the structure is frozen at every temperature. Anharmonicity, the long free paths of sound waves, any electrons' heat and a film's interfaces are left out.", "known_error": "It usually reads low, and it failed its check on films. For about 55 bulk oxide glasses at room temperature, it gave a median 0.8 of the measured value, and 0.65 to 1.1 for eight in ten. About a quarter of those were measured as diffusivities, which we multiplied by our own heat capacities. For 19 oxide and nitride films the median was 0.8 too, but that range was 0.5 to 1.6, and it predicted the changes between one laboratory's films no better than assuming none. In–Zn and In–Ga–Zn oxides read 0.45 to 0.75, and no oxide of Hf or Zr could be checked. Other temperatures are nearly unchecked, and the cold values can be much lower still, as Si₃N₄'s was at 100 K.", "at_300_k_w_per_m_k": 1.14, "along_x_y_and_z_at_300_k_w_per_m_k": [1.09, 1.17, 1.15], "by_temperature_w_per_m_k": {"100 K": 0.53, "150 K": 0.769, "200 K": 0.939, "250 K": 1.06, "300 K": 1.14, "400 K": 1.24, "500 K": 1.29, "600 K": 1.32}}, "dielectric_response": {"method": "Perturbation theory in r²SCAN+rVV10 by our DFT code, on a shifted 2×2×2 mesh, with the ions' part from the harmonic modes at Γ. One soft mode can dominate that part in a cell.", "known_error": "These weren't themselves checked against measurements. In 356 oxide cells both constants were a median 2% above those of a method in VASP, whose static constant erred by about 25% against measured oxides. That one was 1.6 to 1.8 times too high for five of nine films with much La or Zr, and only 0.4 to 0.6 of the four highest measured constants, those of Nb₂O₅, SrTa₂O₆, LaLuO₃ and a bismuth borate.", "electronic_dielectric_constant": 4.96, "static_dielectric_constant": 33.6, "mean_born_charges_e": {"O": -2.62, "Y": 3.97, "Zr": 5.24}}, "run_times": ["r²SCAN+rVV10 relaxation, perturbation theory with a field and Allen–Feldman sums in our DFT code (98 atoms): 482 s on 16 vCPUs (AMD EPYC)."]}